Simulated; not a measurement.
{"formula": "Sr2Cu3AlGe4", "space_group": "P-4m2", "property": "relaxed structure and formation energy", "method": {"name": "r²SCAN", "program": "dft", "known_error": "On alloys and other crystals with few anions or none in our tests, it missed measured formation enthalpies by 0.05 eV per atom and volumes by 1.5% on average. Its competing phases and elements may have used any of our builds. Put on one zero, their energies agreed within 0.13 meV per atom in nine of ten, but about one magnetic run in fifty ended in another state."}, "notes": ["A learned potential took the relaxation's first steps, and DFT finished it. No distortion of lower symmetry was looked for, except any that an order of spins or orbitals brings, so the crystal may be unstable against one.", "The hull is built from a list of measured and predicted phases of these elements, in the same method. Most of those were relaxed by a learned potential and then loosely by DFT, which in a few left the potential's cell as it was.", "In our tests the cohesive energies of 22 transition metals missed by 0.4 eV per atom on average, and a compound carries its elements' errors in proportion.", "The states at the Fermi level are averaged over about 0.1 eV.", "A label such as Cu1 counts that element's sites, in the structure's order.", "The formation energy is relative to fcc Sr (ferromagnetic in r²SCAN, unlike the real metal; the moments lower that metal by about 8 meV per Sr atom), fcc Cu, fcc Al and diamond Ge.", "Our list of phases has no other structure of this formula, so none was compared."], "structure": {"cell": {"a": 4.183, "c": 10.765}, "sites": [["Sr", "2g", 0, 0.5, 0.2561], ["Cu", "1a", 0, 0, 0], ["Cu", "2g", 0, 0.5, 0.6292], ["Al", "1b", 0.5, 0.5, 0], ["Ge", "1c", 0.5, 0.5, 0.5], ["Ge", "1d", 0, 0, 0.5], ["Ge", "2g", 0, 0.5, 0.8606]], "relaxed_in": "r²SCAN", "before_relaxation": {"source": "a calculated one from the Alexandria database", "space_group": "P-4m2", "cell": {"a": 4.245, "c": 10.754}, "sites": [["Sr", "2g", 0, 0.5, 0.2548], ["Cu", "1a", 0, 0, 0], ["Cu", "2g", 0, 0.5, 0.6288], ["Al", "1b", 0.5, 0.5, 0], ["Ge", "1c", 0.5, 0.5, 0.5], ["Ge", "1d", 0, 0, 0.5], ["Ge", "2g", 0, 0.5, 0.8613]]}}, "values": {"formation_energy_eV_per_atom": -0.411, "energy_above_hull_meV_per_atom": 29, "cohesive_energy_eV_per_atom": 3.85, "band_gap_eV": 0.0, "states_at_fermi_level_per_eV_per_atom": 0.3, "unenhanced_sommerfeld_coefficient_mJ_per_K2_per_mol_of_atoms": 0.71, "density_g_per_cm3": 6.02, "volume_Å3_per_atom": 18.84, "magnetic_order": "none", "dimensions_of_bonding": 3, "is_polar": false, "nearest_neighbours_Å": {"Cu–Ge": 2.49, "Al–Ge": 2.57, "Sr–Cu": 3.21}, "neighbours": {"Sr": "6 Cu (4 at 3.21 and 2 at 3.46 Å), 8 Ge (4 at 3.21 and 4 at 3.36 Å) and 2 Al at 3.46 Å", "Cu1": "4 Ge at 2.57 Å, 4 Al at 2.96 Å and 4 Sr at 3.46 Å", "Cu2": "5 Ge (1 at 2.49 and 4 at 2.51 Å) and 4 Sr at 3.21 Å", "Al": "4 Ge at 2.57 Å, 4 Cu at 2.96 Å and 4 Sr at 3.46 Å", "Ge1 and Ge2": "4 Cu at 2.51 Å, 4 Ge at 2.96 Å and 4 Sr at 3.36 Å [distorted cuboctahedron]", "Ge3": "3 Cu (1 at 2.49 and 2 at 2.57 Å), 2 Al at 2.57 Å and 4 Sr at 3.21 Å"}, "lowest_mixture_of_other_formulas": [{"formula": "Sr2CuGe3", "space_group": "Fmmm", "share_of_atoms": 0.585, "formation_energy_eV_per_atom": -0.617, "structure_is_from": "Alexandria"}, {"formula": "Cu9Al4", "space_group": "P-43m", "share_of_atoms": 0.292, "formation_energy_eV_per_atom": -0.23, "structure_is_from": "the Materials Project"}, {"formula": "Ge", "share_of_atoms": 0.098}, {"formula": "SrAl2Ge2", "space_group": "P-3m1", "share_of_atoms": 0.025, "formation_energy_eV_per_atom": -0.489, "structure_is_from": "the Materials Project"}], "energy_above_that_mixture_meV_per_atom": 29}, "notes_on_the_results": {"notes": ["No lower state came from starting with parallel spins."]}, "run_times": {"relaxation_and_ground_state": ["The learned potential PET-MAD, first guess at the structure, which DFT may not use (10 atoms): 11 s on 4 vCPUs (AMD EPYC).", "r²SCAN single point, 5 runs (10 atoms): from 13 s (196 k-points, light settings) to 24 s (196 k-points, spin-polarised, light settings) on 4 vCPUs (AMD EPYC), summing to 97 s.", "r²SCAN relaxation (10 atoms, 196 k-points, 5 steps): 21 s on 4 vCPUs (AMD EPYC).", "r²SCAN relaxation (10 atoms, 486 k-points, 5 steps): 17 s on 16 vCPUs (AMD EPYC).", "r²SCAN single point with band energies (10 atoms, 256 k-points, bands at 126 k-points): 14 s on 16 vCPUs (AMD EPYC).", "Together these used 17 vCPU-minutes."]}}